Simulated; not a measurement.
{"formula": "IrSbS", "space_group": "P2_13", "property": "spin–orbit splittings at the band edges", "method": {"name": "r²SCAN with spin–orbit coupling", "program": "dft", "known_error": "In our tests on 11 semiconductors with no atom heavier than tellurium, r²SCAN's split-off energies were typically 5% under the measured ones (in Carrier and Wei, arXiv:cond-mat/0403409), while its gaps are usually too narrow, and its spin splittings have had only one test against measurement (Sakano et al., arXiv:1205.3005)."}, "notes": ["The bands, and so the gap, were made self-consistent with spin–orbit coupling, with no atom moved.", "Coordinates of k are in the reciprocal axes of the conventional cell.", "The remaining notes are on the crystal's structure and ground state.", "The gap in r²SCAN is typically 20 to 30% too narrow, by our tests.", "With spin–orbit coupling a gap in r²SCAN is usually too narrow, so it needn't be nearer the real one than the gap without."], "values": {"r²SCAN_gap_without_the_coupling_eV": 1.72, "r²SCAN_gap_with_the_coupling_eV": 1.59, "valence_top_at": "near k = (0.38, 0, 0.36)", "conduction_bottom_at": "near k = (0.22, 0.19, 0)", "valence_spin_splitting_meV": 240, "conduction_spin_splitting_meV": 71}, "structure": {"cell": {"a": 6.073}, "sites": [["Ir", "4a", 0.0118, 0.0118, 0.0118], ["Sb", "4a", 0.3779, 0.3779, 0.3779], ["S", "4a", 0.6165, 0.6165, 0.6165]], "relaxed_in": "r²SCAN", "starting_structure": "a calculated one from the Materials Project"}, "ground_state": {"method": "r²SCAN", "program": "dft", "energy_above_hull_meV_per_atom": 0, "magnetic_order": "none"}, "notes_on_the_results": {"notes": ["Without the coupling, neither edge is a threefold level that lies clear of the other bands, so no split-off energy is given.", "Spins at the valence edge: the band's two branches lie 235 meV apart. The edge lies 0.191 Å⁻¹ from M, where time reversal makes them meet, and 266 meV higher than the band there. That is more than the splitting, so the edge has been moved by something else, and no Rashba coefficient describes it.", "Spins at the conduction edge: the band's two branches lie 71 meV apart. The edge is a valley away from the k-points at which time reversal makes them meet, so it has no Rashba coefficient. Of such points the band comes nearest to the edge at Γ, 67 meV higher, near which its branches part by 2αk, with α of 0.13 eV Å in every direction."]}, "run_times": {"this_property": ["r²SCAN+SOC single point with band energies (12 atoms, 54 k-points, with a search for the band edges): 5.4 min on 16 vCPUs (AMD EPYC)."]}}